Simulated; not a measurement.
{"formula": "LaGaO3", "space_group": "Pnma", "property": "quasiparticle band gap", "method": {"name": "G₀W₀ from r²SCAN, without phonons or spin–orbit coupling, but for the values that name the coupling", "program": "dft", "known_error": "In our tests on 25 oxides such as SnO₂, CaO and LaAlO₃, G₀W₀ from r²SCAN missed 12 measured band gaps by 0.4 eV on average, either way, and lay 0.3 above 13 edges of absorption."}, "notes": ["r²SCAN puts the empty f levels of La among the d levels and mixes the two, which GW on fixed orbitals can't undo. Where those states form the conduction bottom, the gap can come out too wide. In our tests on eleven such crystals, a start from HSE06 gave from 0.7 eV less to 0.5 more than one from r²SCAN, and 0.2 less in the median, where in other wide gaps it gives 0.2 to 0.5 more.", "For the gap with spin–orbit coupling, each band edge is moved as the coupling moves it in r²SCAN.", "Excitons absorb light below this gap: by some tens of meV in a covalent semiconductor, by up to several tenths of an eV in an oxide, and by 1 to 4 eV where molecular ions or separate groups, such as NO₂⁻ or VO₄³⁻, hold them.", "The DFT code gives the quasiparticle levels, and our own scripts extrapolate them in plane waves and k-points and interpolate them onto a denser mesh of k-points.", "Coordinates of k are in the reciprocal axes of the conventional cell."], "structure": {"cell": {"a": 5.501, "b": 7.782, "c": 5.523}, "sites": [["La", "4c", 0.0203, 0.25, 0.4947], ["Ga", "4a", 0, 0, 0], ["O", "4c", -0.0086, 0.25, 0.9307], ["O", "8d", 0.2262, 0.5371, 0.7267]], "relaxed_in": "r²SCAN", "starting_structure": "a measured one from the Crystallography Open Database"}, "values": {"band_gap_eV": 5.86, "gap_type": "indirect", "valence_top_at": "zone-boundary point k = (0.5, 0, 0.5)", "conduction_bottom_at": "Γ", "least_direct_gap_eV": 5.97, "least_direct_gap_at": "Γ", "numerical_error_eV": 0.07, "quasiparticle_weight_at_valence_top": 0.78, "quasiparticle_weight_at_conduction_bottom": 0.83, "gap_between_the_same_states_in_r²SCAN_eV": 4.39, "gap_between_the_same_states_with_bare_exchange_eV": 13.9, "band_gap_with_spin_orbit_eV": 5.86, "least_direct_gap_with_spin_orbit_eV": 5.97}, "measured": ["Measured: band gap 4.4 eV.", "Measured: band gap 4.4 eV (orthorhombic perovskite)."], "ground_state": {"method": "r²SCAN", "program": "dft", "energy_above_hull_meV_per_atom": 0, "band_gap_eV": 4.39, "magnetic_order": "none"}, "notes_on_the_results": {"notes": ["On 32 k-points, with the screening and the empty bands cut off at 100 eV, G₀W₀'s gap is an unconverged 5.61 eV. Extrapolating the mesh, from 16 and 32 points, changes that by 0.00 eV. Extrapolating the basis, by runs with harder PAW files and cutoffs of up to 260 eV on a coarser mesh, and by a remainder that is fitted to higher cutoffs in small cells, changes it by +0.25 eV. The numerical error is about ±0.07 eV, mostly from the basis.", "Spin–orbit coupling changes r²SCAN's gap by under 0.02 eV."]}, "run_times": {"this_property": ["G₀W₀@r²SCAN quasiparticle energies with their ground state, 4 runs (20 atoms): from 14 s (2 k-points, 621 bands, 100 eV screening cutoff) to 98 s (16 k-points, 621 bands, 100 eV screening cutoff) on 4 vCPUs (AMD EPYC), summing to 3.5 min.", "G₀W₀@r²SCAN quasiparticle energies with their ground state, 2 runs (20 atoms): 51 s (2 k-points, 2,351 bands, 260 eV screening cutoff) and 65 s (32 k-points, 621 bands, 100 eV screening cutoff) on 16 vCPUs (AMD EPYC).", "r²SCAN single point with band energies (20 atoms, 36 k-points, bands at 6 k-points): 11 s on 4 vCPUs (AMD EPYC).", "r²SCAN+SOC single point with band energies (20 atoms, 36 k-points, with a search for the band edges over many further k-points): 20 s on 16 vCPUs (AMD EPYC).", "Together these used 51 vCPU-minutes."]}}